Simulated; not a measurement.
{"formula": "LiAuF6", "space_group": "R-3", "property": "Seebeck coefficient against doping and temperature", "of": {"carriers": "holes"}, "method": {"name": "Boltzmann equation at a constant relaxation time, on HSE06's bands with spin–orbit coupling, as our own script fitted them to its levels and r²SCAN's", "program": "The DFT code and BoltzTraP2 26.3.1", "known_error": "In our only tests with gaps over 1 eV in r²SCAN, on three oxides and TiCoSb, whose gaps reach 2.2 eV, it fell short of all 14 measured coefficients, typically by a third."}, "notes": ["BoltzTraP2 interpolated the bands from 136 k-points that symmetry leaves distinct, and misses further points near the edges by about 1 meV.", "Each mass is that of one parabolic band with as many holes and the same conductivity or Seebeck coefficient.", "The values without an axis are for grains of all orientations side by side.", "While one sign of carrier conducts, the coefficient depends on how the relaxation time changes with energy, and not on its length. The second set of values has scattering in proportion to the density of states, which in doped crystals missed measurements by more, nearly always falling short, and sometimes had the wrong sign.", "Doping only moves the Fermi level in the static crystal's bands, which is crude at 10²¹ per cm³. Phonon drag and polarons are left out, and whether the crystal can be so doped or so heated isn't calculated.", "The remaining notes are on the crystal's structure and ground state.", "In our tests on compounds of Rh, Ir, Pd, Pt or Au with oxygen or a halogen, the gap in r²SCAN was typically 30 to 50% narrower than HSE06's, which may itself be too wide."], "caution": "Some of these results are doubtful; see the notes after them.", "values": {"net_doping_per_cm3": [1e+18, 1e+19, 1e+20, 1e+21], "seebeck_coefficient_microvolt_per_K": {"300 K": [812, 614, 416, 219], "600 K": [851, 653, 454, 254], "900 K": [865, 667, 469, 268]}, "seebeck_coefficient_with_scattering_by_density_of_states_microvolt_per_K": {"300 K": [776, 578, 380, 192], "600 K": [861, 663, 465, 269], "900 K": [889, 691, 493, 294]}, "seebeck_coefficient_by_axis_microvolt_per_K": {"a": {"300 K": [812, 613, 415, 218], "600 K": [850, 652, 453, 253], "900 K": [864, 666, 467, 267]}, "c": {"300 K": [813, 615, 416, 220], "600 K": [853, 655, 456, 256], "900 K": [867, 669, 470, 270]}}, "conductivity_over_relaxation_time_1e18_per_ohm_m_s": {"300 K": [0.0033, 0.033, 0.32, 3.1], "600 K": [0.0022, 0.022, 0.22, 2.1], "900 K": [0.0016, 0.016, 0.16, 1.6]}, "conductivity_over_relaxation_time_by_axis_1e18_per_ohm_m_s": {"a": {"300 K": [0.0029, 0.029, 0.29, 2.8], "600 K": [0.0019, 0.019, 0.19, 1.9], "900 K": [0.0015, 0.015, 0.15, 1.4]}, "c": {"300 K": [0.0039, 0.039, 0.39, 3.7], "600 K": [0.0026, 0.026, 0.26, 2.5], "900 K": [0.002, 0.02, 0.2, 1.9]}}, "fermi_level_below_the_valence_band_top_eV": {"300 K": [-0.19, -0.13, -0.07, -0.01], "600 K": [-0.43, -0.31, -0.19, -0.07], "900 K": [-0.68, -0.5, -0.32, -0.14]}, "conductivity_mass_in_electron_masses": {"300 K": [8.6, 8.6, 8.7, 9.2], "600 K": [13, 13, 13, 14], "900 K": [17, 17, 17, 18]}, "seebeck_mass_in_electron_masses": {"300 K": [12, 12, 12, 11], "600 K": [8.0, 8.0, 8.0, 7.6], "900 K": [5.9, 5.9, 5.9, 5.7]}, "highest_power_factor_over_relaxation_time_1e10_W_per_m_K2_s": {"300 K": 15, "600 K": 13, "900 K": 11}, "doping_at_that_power_factor_per_cm3": {"300 K": 1e+21, "600 K": 1e+21, "900 K": 1e+21}, "seebeck_coefficient_at_that_power_factor_microvolt_per_K": {"300 K": 219, "600 K": 254, "900 K": 268}, "gap_of_these_bands_eV": 4.29}, "structure": {"cell": {"a": 4.961, "c": 13.644}, "sites": [["Li", "3a", 0, 0, 0], ["Au", "3b", 0, 0, 0.5], ["F", "18f", 0.0125, 0.3615, 0.248]], "relaxed_in": "r²SCAN", "starting_structure": "a calculated one from the Materials Project"}, "ground_state": {"method": "r²SCAN", "program": "dft", "energy_above_hull_meV_per_atom": 0, "magnetic_order": "none"}, "notes_on_the_results": {"notes": ["The holes are so heavy that they may hop rather than move in bands, which the calculation assumes.", "The bands are r²SCAN's, corrected by a fit to HSE06's own levels at 59 k-points. Near the edges the fit misses a point that is left out of it by about 1 meV, on average.", "The bands have a gap of 4.29 eV, against a gap of 2.64 eV in r²SCAN with spin–orbit coupling.", "Within 0.3 eV of their top, the valence bands have maxima at the zone-boundary point k = (0, 0.5, 1) (3 valleys). Here k is in the reciprocal axes of the conventional cell. Valleys with a barrier of under 15 meV between them count as one.", "The highest power factor is sought among the dopings of 10¹⁷ to 10²¹ per cm³ that give the coefficient the carriers' own sign, and leave the Fermi level within 0.5 eV of the gap. At 300, 600 and 900 K it is still rising at one of those limits."]}, "run_times": {"this_property": ["r²SCAN+SOC single point with band energies, 3 runs (8 atoms, 98 k-points): from 8 s (bands at 74 k-points) to 13 s (bands at 44 k-points) on 16 vCPUs (AMD EPYC), summing to 29 s.", "r²SCAN+SOC single point with band energies (8 atoms, 98 k-points, bands at 14 k-points): 9 s on 4 vCPUs (AMD EPYC).", "Gaussian-process model of a hybrid's correction to the bands, 3 runs: 1 s each on 4 vCPUs (AMD EPYC), summing to 3 s.", "HSE06+SOC single point with band energies, 2 runs (8 atoms, 4×4×4 k-mesh, light settings): 55 s (bands at 25 k-points) and 68 s (bands at 20 k-points) on 16 vCPUs (AMD EPYC).", "BoltzTraP2, band interpolation and Boltzmann transport (8 atoms, 7 bands, 136 irreducible k-points): 6 s on 4 vCPUs (AMD EPYC).", "BoltzTraP2, band interpolation and search for valleys (8 atoms, 7 bands, 136 irreducible k-points): 3 s on 4 vCPUs (AMD EPYC).", "Together these used 42 vCPU-minutes."]}}